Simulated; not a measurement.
{"formula": "Sc5S2", "space_group": "C2/c", "property": "plasma frequency and Fermi velocity", "method": {"name": "r²SCAN", "program": "The DFT code and BoltzTraP2 26.3.1", "known_error": "In our tests on 28 metals, its plasma frequencies missed the measured ones by 13% in the median and were mostly too high, most of all in the magnets Fe and FeSn, at 1.7 and 2.6 times the measured."}, "notes": ["BoltzTraP2 interpolated the bands from 584 irreducible k-points. The sums over the Fermi surface are at 300 K, without spin–orbit coupling. The plasma frequency is Drude's, unscreened. All electrons are taken to have one mean free path λ, which isn't calculated. Correlations that make electrons heavier are left out."], "structure": {"cell": {"a": 14.944, "b": 6.071, "c": 6.316, "beta": 97.83}, "sites": [["Sc", "4e", 0, 0.0966, 0.25], ["Sc", "8f", 0.0987, 0.4421, 0.9179], ["Sc", "8f", 0.2202, 0.1228, 0.2882], ["S", "8f", 0.1153, 0.1761, 0.5955]], "relaxed_in": "r²SCAN", "starting_structure": "a calculated one from the Alexandria database"}, "values": {"plasma_frequency_eV": 1.69, "rms_fermi_velocity_1e5_m_per_s": 1.62, "resistivity_times_mean_free_path_1e-16_ohm_m2": 30.5, "lowest_plasma_frequency_eV": 1.28, "highest_plasma_frequency_eV": 2.25, "resistivity_times_mean_free_path_along_best_axis_1e-16_ohm_m2": 17.9, "resistivity_times_mean_free_path_along_worst_axis_1e-16_ohm_m2": 51.2}, "ground_state": {"method": "r²SCAN", "program": "dft", "energy_above_hull_meV_per_atom": 95, "magnetic_order": "none"}, "notes_on_the_results": {"notes": ["The plasma frequency is 2.25 eV at 15° from [101], 1.36 at 29° from [10−1] and 1.28 along b, with a root mean square of 1.69. On their own k-mesh, these sums have 0.84 states per eV and atom at the Fermi level.", "The resistivity times λ is 17.9 × 10⁻¹⁶ Ω m² at 17° from [101], 43.1 at 28° from [10−1] and 51.2 along b, with a harmonic mean of 30.5."]}, "run_times": {"this_property": ["r²SCAN single point with band energies, 5 runs (14 atoms, 192 k-points): from 16 s (bands at 82 k-points) to 36 s (bands at 584 k-points) on 16 vCPUs (AMD EPYC), summing to 2.2 min.", "BoltzTraP2, band interpolation and Boltzmann transport, 3 runs (14 atoms, 9 bands): from 2 s (82 irreducible k-points) to 4 s (213 irreducible k-points) on 4 vCPUs, summing to 9 s.", "Together these used 36 vCPU-minutes."]}}